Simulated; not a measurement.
{"formula": "RuPt3", "space_group": "P4/mmm", "property": "magnetic ground state among collinear orders", "method": {"name": "r²SCAN", "program": "dft", "known_error": "On metals with no moment on V to Ni or in an f shell in our tests, it told rightly whether a magnet has a net moment or is an antiferromagnet in 4 of 7, gave moments to 7 of 18 that have no magnetic order, and made weak magnets' moments several times too large. Its competing phases and elements may have used any of our builds. Put on one zero, their energies agreed within 0.13 meV per atom in nine of ten, but about one magnetic run in fifty ended in another state."}, "notes": ["The values leave out spin–orbit coupling."], "values": {"magnetic_order": "none", "kind_of_order_is_decided_in_this_method": true, "net_moment_μB_per_formula_unit": 0.0}, "structure": {"cell": {"a": 2.749, "c": 7.849}, "sites": [["Ru", "1a", 0, 0, 0], ["Pt", "1b", 0, 0, 0.5], ["Pt", "2h", 0.5, 0.5, 0.2374]], "relaxed_in": "r²SCAN", "starting_structure": "a calculated one from the Alexandria database"}, "ground_state": {"method": "r²SCAN", "program": "dft", "energy_above_hull_meV_per_atom": 3}, "notes_on_the_results": {"notes": ["Weak moments appear on a coarse mesh of k-points, but not on the finest."]}}